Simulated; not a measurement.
{"formula": "CsKC2", "space_group": "Pnma", "property": "orbital make-up of the electronic states", "method": {"name": "r²SCAN, with Löwdin's projections of the states", "program": "our DFT code", "known_error": "In our tests on 61 crystals, our DFT code and VASP agreed within 0.05 eV on a centre and 1 point on a share nine times in ten, but another choice of orbitals often changes a share by 10 to 60% of itself, and typically moves a centre by 0.1 eV, or by 0.3 for an early metal's d and 0.7 for a metal's p."}, "notes": ["Our DFT code projects the states on free atoms' orbitals, made orthogonal by Löwdin's method, and our own script averages over energy, so counts and shares are approximate.", "A shell's centre is the mean energy of the middle 80% of its filled states, over all its element's atoms, and its marks are the means around their 10% and 90% points. Its count includes its share of the bonds, so a formally empty shell has one too.", "Energies are from the valence-band top, and states are counted down to −17 eV. A shell may have gaps between its marks, so its centre is a mean and needn't be a level. Weight in a distant band can pull a mark far out, and the centre too.", "The shares of the highest filled and the lowest empty state are means over any states that are degenerate with them. Those within 0.3 eV can differ, since a flatter band nearby can outweigh that state.", "The empty d shell of Cs isn't projected on, so the other atoms' shares take in part of that weight.", "These states are calculated without spin–orbit coupling, which would split Cs 5p.", "The remaining notes are on the crystal's structure and ground state.", "The gap in r²SCAN is typically 20 to 30% too narrow, by our tests."], "caution": "Some of these results are doubtful; see the notes after them.", "structure": {"cell": {"a": 8.251, "b": 5.966, "c": 8.858}, "sites": [["Cs", "4c", 0.0155, 0.25, 0.183], ["K", "4c", 0.1392, 0.25, 0.5948], ["C", "8d", 0.2203, 0.6445, 0.4027]], "relaxed_in": "r²SCAN", "starting_structure": "a calculated one from the Materials Project"}, "values": {"filled_shells": {"Cs 5p": {"electrons_per_atom": 5.9, "centre_eV": -8.15, "lower_mark_eV": -8.4, "upper_mark_eV": -7.9}, "K 3p": {"electrons_per_atom": 6.0, "centre_eV": -13.02, "lower_mark_eV": -13.2, "upper_mark_eV": -12.7}, "C 2p": {"electrons_per_atom": 3.3, "centre_eV": -1.14, "lower_mark_eV": -6.5, "upper_mark_eV": -0.2}}, "shares_within_0.3_eV_of_the_valence_band_top_percent": {"C 2p": 68, "the rest": 32}, "shares_within_0.3_eV_of_the_conduction_band_bottom_percent": {"C 2p": 33, "the rest": 67}, "shares_of_the_highest_filled_state_percent": {"C 2p": 68, "the rest": 32}, "shares_of_the_lowest_empty_state_percent": {"C 2p": 33, "the rest": 67}}, "ground_state": {"method": "r²SCAN", "program": "our DFT code", "energy_above_hull_meV_per_atom": 189, "magnetic_order": "none"}, "notes_on_the_results": {"notes": ["The highest energy at which Cs 5p holds most of the states is −7.79 eV, and the next band begins 4.65 eV above that. The highest energy at which K 3p holds most of the states is −12.94 eV, and the next band begins 0.65 eV above that.", "The rest of the states lies in shells that aren't named, such as most elements' outer s, or in no orbital, as between the atoms. At the conduction-band bottom it is so large that the named shells are a poor description. Most metals' empty p shells aren't projected on, so their neighbours' counts and shares take in part of that weight."]}, "run_times": {"this_property": ["Our DFT code, r²SCAN single point with density of states (16 atoms, 45 k-points, 490-point k-mesh for the density of states): 29 s on 16 vCPUs (AMD EPYC)."]}}